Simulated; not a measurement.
{"fragment": "Pt(CH3)2Cp", "formula": "PtC7H11", "abbreviations": {"Cp": "cyclopentadienyl, C5H5"}, "face": "Pt(111)", "about": "Part of a network of reactions for the thermal atomic layer deposition of Pt on itself. The slab was cut from the crystal at rev-vdW-DF2's lattice (a = 3.954 Å), and is 6.8 Å thick, with its lowest 50% of atoms held. In rev-vdW-DF2's tests of this slab with Cl, CO and an adatom, a finer k-mesh than the energies' moved an energy of adsorption by up to 0.02 eV (1.5%), a wider cell (where the site was the same) by 0.03 eV (1.7%), and more held layers by 0.04 eV (2.7%), where the percentages are of those energies' mean size.", "method": "Plane-wave PAW DFT. rev-vdW-DF2 made the structures and vibrations, from starts that learned potentials proposed, and r²SCAN+rVV10, optB88-vdW and RPBE are single points on those structures. optB88-vdW is close kin to rev-vdW-DF2, so their agreement shows little, and RPBE has no dispersion, so it binds large fragments too weakly. A star marks what is adsorbed. Each fragment is alone in its cell on a clean face, where a film that grows is crowded and rough. Energies are electronic, with no zero-point energy unless they say so. The slab is Pt76, with its lowest 38 atoms held, in a cell of 1.29 nm² by 25 Å, with a dipole correction. Its k-mesh is 2×2 shifted for structures and 3×3 shifted for energies, which are extrapolated from a Gaussian smearing of 0.2 eV. Each energy had a search for lower electronic states. rev-vdW-DF2's also tested for a magnet, and the other methods have spin only where it found one. Free molecules and solids were relaxed in rev-vdW-DF2 too, in cells and meshes of their own, and each method has one cutoff for them and the slab. Atoms count as bonded within 1.22 times the sum of their covalent radii plus 0.1 Å, and hollows of different stacking aren't told apart. Wavenumbers are with the slab held still, so by the reduced mass the stretch of a bond to one of its atoms is too low, by up to about half where that atom is much the lighter.", "search": "The learned potential PET-MAD relaxed 112 starts, which were made by docking it at random sites. It then tried 96 changes to the lowest. Another learned potential relaxed 144 more starts. DFT relaxed 4 of the proposed structures.", "known_errors": ["Against 9 binding energies of H, O and small molecules on Ru, Rh and Ir, derived from measurements, the mean absolute error was 0.33 eV (29% of the mean size) in rev-vdW-DF2, 0.49 (43%) in r²SCAN+rVV10, 0.33 (29%) in optB88-vdW and 0.29 (25%) in RPBE. In rev-vdW-DF2, all of them were too strong. RPBE's error is mostly that of NH₃ and two alkanes, which it binds too weakly or not at all. In rev-vdW-DF2, 7 differences between them of over 0.2 eV (0.61 on average) were 25% off, and 100% had the right sign. So rev-vdW-DF2 missed our pass mark (0.2 eV and 25%, with differences under 50% off and 85% right in sign). Trends between faces are barely tested. No measured case had a halogen, a precursor or a large ligand, or was on Mo or a compound.", "In all 26 whole reactions that were checked against tabulated enthalpies (of metal halides, carbonyls and RuO₄), all four methods put the way from the gaseous precursor to the film too far uphill, by a mean 1.6 to 1.9 eV a molecule (47% to 57% of the mean size). Their spread doesn't show this error, and how it's shared among the steps is unknown.", "A random 75 early fragments were searched again, about three times as hard and from another seed. In rev-vdW-DF2 that found a state over 0.1 eV lower (3% of a mean formation energy) in 6 of them, by at most 0.8 eV. The larger ones among them had had about 50 to 65 starts on PET-MAD, where later ones have 112."], "first_starts_that_became_something_else_on_PET-MAD": {"Pt(cyclo[CCHCHCHCH])(CH3)2* + H*": 3, "Pt(Cp)* + 2 CH3*": 1, "Pt(CH3CHCHCHCHCH)* + CH3*": 1, "PtH(cyclo[CCHCHCHCH])(CH3)2*": 1, "others": 1}, "formation_energy_eV": {"reaction": "Pt(solid) + 7 CH4(g) → Pt(CH3)2(Cp)* + 8.5 H2(g)", "rev-vdW-DF2": 5.67, "r²SCAN+rVV10": 5.98, "optB88-vdW": 5.7, "RPBE": 8.29, "range": "2.62 eV, 41% of their mean size (0.31 eV without RPBE)", "signs": "agree"}, "in_rev-vdW-DF2": {"bonded": "Pt to 3 Pt; C to 1 Pt (×4)", "bonds_to_the_slab_Å": {"Pt1–Pt(s)": [2.62, 2.67, 2.98], "C10–Pt(s)": [2.21], "C12–Pt(s)": [2.1], "C14–Pt(s)": [2.13], "C18–Pt(s)": [2.21]}, "own_bonds_Å": {"Pt1–C2": 2.06, "Pt1–C6": 2.08, "C10–C12": 1.49, "C12–C14": 1.51, "Pt1–C16": 2.04, "C14–C16": 1.52, "C10–C18": 1.43, "C16–C18": 1.51}, "bader_charge_e": 0.32, "bader_charges_e": {"Pt1": 0.33, "C2": -0.08, "C6": -0.09, "C10": -0.06, "C12": -0.04, "C14": -0.04, "C16": -0.0, "C18": -0.05}, "work_function_eV": {"clean": 5.95, "with_it": 4.82}, "d_band_centre_of_the_bonded_atoms_when_clean_eV": -2.18, "largest_move_of_a_slab_atom_Å": 0.25, "wavenumbers_cm-1": "47 66 84 103 106 114 136 140 164 209 237 266 328 399 430 511 536 608 650 733 753 766 783 797 815 830 857 898 913 921 959 976 998 1033 1044 1170 1181 1208 1213 1220 1299 1324 1389 1394 1398 1404 2889 2920 2922 2988 3016 3019 3022 3026 3035 3054 3094", "poses_and_their_eV_above_it_on_the_structures_mesh": [["Pt to 3 Pt; C to 1 Pt (×4)", 0.0], ["Pt to 3 Pt; C to 1 Pt (×2)", 0.46]], "structure_Å": "Pt1 0.00 0.00 2.13; C2 0.39 -1.47 3.51; H3 1.22 -2.06 3.12; H4 0.64 -1.04 4.50; H5 -0.51 -2.09 3.59; C6 -1.26 0.83 3.55; H7 -2.17 0.20 3.59; H8 -1.52 1.84 3.20; H9 -0.79 0.88 4.54; C10 3.70 1.94 2.15; H11 4.76 2.05 2.38; C12 2.78 3.11 2.06; H13 3.03 3.99 2.67; C14 1.39 2.53 2.20; H15 0.65 3.18 2.66; C16 1.56 1.15 2.79; H17 1.49 1.15 3.90; C18 2.95 0.74 2.39; H19 3.40 -0.18 2.77; Pt(s) -1.52 0.45 -0.02; Pt(s) 1.17 -0.79 -0.08; Pt(s) 0.76 2.15 0.20; Pt(s) 3.38 0.90 0.23; Pt(s) 3.02 3.78 0.09"}, "notes_on_the_results": {"doubts": ["It has a ring that lies on the slab, and holds its Pt by only one carbon, so it's well on the way to splitting."]}, "run_times": ["a search for a fragment's poses with the learned potential PET-MAD (95 atoms): 1,096 s on 16 vCPUs (AMD EPYC).", "relaxations with a learned potential, and not DFT (95 atoms): 32 s on one shared H100.", "rev-vdW-DF2 relaxation of a slab, 5 runs (76 to 95 atoms): 85 to 707 s each on 16 vCPUs (AMD EPYC, Intel Xeon).", "rev-vdW-DF2 single point on a slab, with a search for lower electronic states, 3 runs (76 to 95 atoms): 26 to 522 s each on 16 vCPUs (AMD EPYC).", "r²SCAN+rVV10 single point on a slab, with a search for lower electronic states, 2 runs (76 to 95 atoms): 201 to 422 s each on 16 vCPUs (AMD EPYC, Intel Xeon).", "optB88-vdW single point on a slab, with a search for lower electronic states, 2 runs (76 to 95 atoms): 97 to 106 s each on 16 vCPUs (AMD EPYC).", "RPBE single point on a slab, with a search for lower electronic states, 2 runs (76 to 95 atoms): 88 to 123 s each on 16 vCPUs (AMD EPYC, Intel Xeon).", "rev-vdW-DF2 force constants of an adsorbate by finite differences in the DFT code, 4 runs (95 atoms): 668 to 1,022 s each on 16 vCPUs (AMD EPYC, Intel Xeon)."]}